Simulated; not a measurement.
{"formula": "AlF3", "space_group": "P4/nmm", "property": "lattice thermal conductivity", "of": {"temperature_K": 600}, "method": {"name": "the phonons' Boltzmann equation with three-phonon, four-phonon and isotope scattering, and wave-like tunnelling between branches, on forces from r²SCAN", "program": "The DFT code, phono3py 4.13 and FourPhonon 1.3, with our own scripts for the force constants", "known_error": "In our test of r²SCAN near 300 K on 7 crystals with such strongly damped phonons, it was typically a factor of 1.4 from the measured value, and mostly too low."}, "notes": ["The conductivity is a mean over directions, for the perfect lattice as it is at 0 K, whether or not that survives to this temperature.", "The force constants were fitted to the forces in 22 randomly displaced supercells, with Born charges found by perturbation theory with r²SCAN.", "The strongest bonds set the cubic forces' share, which says little of a loosely held atom.", "The carriers' medians are weighted by the heat that each mode carries, and that of the free path needn't be the product of the other two. These medians follow whichever modes still carry the heat, so more scattering can raise them.", "Branches are counted from the lowest at each wavevector.", "The phonons' mesh has 45 wavevectors, and a listed mode's share of the heat is that of all its equivalent wavevectors together. The modes nearest Γ also stand for the longer waves that the mesh misses, so their shares, and those of the lowest frequencies, depend on the mesh. The four-phonon rates are sampled at random, so the lifetime and share of a mode that is scattered mostly that way can be far off.", "Tunnelling between branches is in the conductivity, and is left out of the shares of the heat and of the medians.", "An element's sites are numbered in the order in which the structure lists them.", "Wavevectors q are in the reciprocal axes of the conventional cell.", "The remaining notes are on the crystal's structure and ground state.", "A real form can lie above another if it is made at high pressure or temperature. DFT can also misrank two forms, as r²SCAN puts rutile above anatase, and hcp Co above bcc.", "The gap of a halide in r²SCAN is typically 25 to 35% too narrow, by our tests."], "caution": "Some of these results are doubtful; see the notes after them.", "structure": {"origin_choice": 2, "cell": {"a": 10.2, "c": 7.188}, "sites": [["Al", "2c", 0.25, 0.25, 0.0907], ["Al", "2c", 0.25, 0.25, 0.5876], ["Al", "4d", 0, 0, 0], ["Al", "8i", 0.25, 0.5864, 0.6715], ["F", "2c", 0.25, 0.25, 0.3378], ["F", "2c", 0.25, 0.25, 0.8412], ["F", "4f", 0.75, 0.25, 0.2448], ["F", "8h", 0.1267, 0.8733, 0.5], ["F", "8i", 0.25, 0.0764, 0.5887], ["F", "8j", 0.1212, 0.1212, 0.0909], ["F", "16k", 0.0516, 0.6225, 0.1629]], "relaxed_in": "r²SCAN", "starting_structure": "a measured one from the Crystallography Open Database"}, "values": {"conductivity_W_per_m_K": 3.3, "conductivity_by_axis_W_per_m_K": {"a": 3.4, "b": 3.4, "c": 3.1}, "isotopically_pure_conductivity_W_per_m_K": 3.3, "conductivity_in_100_nm_grains_W_per_m_K": 3.2, "conductivity_by_axis_within_one_100_nm_grain_W_per_m_K": {"a": 3.3, "b": 3.3, "c": 3.0}, "frequency_below_which_heat_is_carried_in_100_nm_grains_cm-1": {"50%": 112, "90%": 453}, "percent_of_heat_by_the_lowest_three_branches_in_100_nm_grains": 15, "lattice_thermal_diffusivity_mm2_per_s": 1.0, "isochoric_heat_capacity_MJ_per_m3_K": 3.26, "heat_carriers": {"median_free_path_nm": 3.3, "median_speed_km_per_s": 3.3, "median_lifetime_ps": 0.92, "percent_of_heat_capacity_that_carries_half_the_heat": 1.8}, "frequency_below_which_heat_is_carried_cm-1": {"50%": 103, "90%": 442}, "percent_of_heat_by_frequency_cm-1": {"0 to 100": 46, "100 to 200": 25, "200 to 300": 5, "300 to 400": 8, "400 to 500": 10, "500 to 600": 2, "over 600": 3}, "percent_of_heat_by_branch": {"1": 1, "2": 3, "3": 12, "4": 16, "5": 4, "6": 3, "7 to 192": 60}, "modes_that_carry_the_most_heat": [{"branch": 4, "at": "q = (1/3, 0, 0)", "equivalent_wavevectors": 4, "frequency_cm-1": 54, "speed_km_per_s": 4.8, "lifetime_ps": 4.9, "percent_of_heat": 7.7}, {"branch": 3, "at": "q = (1/3, 0, 0)", "equivalent_wavevectors": 4, "frequency_cm-1": 53, "speed_km_per_s": 4.7, "lifetime_ps": 3.5, "percent_of_heat": 5.5}, {"branch": 7, "at": "q = (0, 0, 1/5)", "equivalent_wavevectors": 2, "frequency_cm-1": 78, "speed_km_per_s": 7.9, "lifetime_ps": 2.6, "percent_of_heat": 4.3}, {"branch": 4, "at": "q = (1/3, 1/3, 0)", "equivalent_wavevectors": 4, "frequency_cm-1": 76, "speed_km_per_s": 3.9, "lifetime_ps": 3.4, "percent_of_heat": 2.9}, {"branch": 8, "at": "q = (1/3, 0, 0)", "equivalent_wavevectors": 4, "frequency_cm-1": 91, "speed_km_per_s": 6.2, "lifetime_ps": 0.64, "percent_of_heat": 2.7}, {"branch": 3, "at": "q = (1/3, 1/3, 0)", "equivalent_wavevectors": 4, "frequency_cm-1": 70, "speed_km_per_s": 3.4, "lifetime_ps": 4.3, "percent_of_heat": 2.6}, {"branch": 3, "at": "q = (1/3, 0, 1/5)", "equivalent_wavevectors": 8, "frequency_cm-1": 66, "speed_km_per_s": 3.1, "lifetime_ps": 2.6, "percent_of_heat": 2.6}, {"branch": 4, "at": "q = (1/3, 0, 1/5)", "equivalent_wavevectors": 8, "frequency_cm-1": 67, "speed_km_per_s": 3.6, "lifetime_ps": 1.5, "percent_of_heat": 2.1}], "heat_capacity_weighted_anharmonic_linewidth_percent_of_frequency": 4.6, "cubic_forces_at_classical_thermal_displacements_percent_of_harmonic": 21, "four_phonon_percent_of_heat_carrying_phonons_scattering": 16, "tunnelling_percent_of_conductivity": 53}, "ground_state": {"method": "r²SCAN", "program": "dft", "energy_above_hull_meV_per_atom": 23, "magnetic_order": "none"}, "notes_on_the_results": {"notes": ["The conductivity would be 10% higher without four-phonon scattering, and 2% lower in the relaxation-time approximation.", "Our own correction for the longest sound waves, which phono3py's mesh samples poorly, gives 7% of the conductivity.", "The grains' walls are taken to scatter every phonon. The conductivity in grains includes 1.7 W/(m K) of tunnelling, which was calculated again with the walls' scattering added to the modes' widths. The values by axis within one grain include tunnelling.", "Tunnelling isn't calculated again for the mean values without four-phonon scattering and with one isotope of each element, but is held at 1.7 W/(m K).", "By the fitted force constants, the lowest optical mode at Γ is 12 cm⁻¹, moving the atoms mostly perpendicular to c, with 96% of its kinetic energy on F (60% on F5 and 20% on F7); and the lowest mode of the waves that double the cell, at M, is 43 cm⁻¹, with 94% of its kinetic energy on F (56% on F7 and 16% on F5). Under 40 cm⁻¹ the fit can be off by tens of cm⁻¹, and can hide a weak instability. A mode can be low because its atoms are heavy, so these shares needn't show which atom is held most loosely.", "At 600 K its phonons are strongly damped. Heat then also shifts their frequencies, which is left out, and can change the value by a third or more.", "In its harmonic spectrum, by frozen waves, a mode at Γ or on the zone's boundary is too soft, beside the calculation's noise, to be sure of its frequency or that it's real.", "The remaining notes are on the crystal's structure and ground state.", "The crystal lies 23 meV per atom above another structure of this formula, a measured one (COD 1000467) in space group R-3c."]}, "run_times": {"this_property": ["Drawing of randomly displaced supercells: 4 s on 4 vCPUs (Intel Xeon).", "r²SCAN single point, 12 runs: from 37 s (192 atoms, 2 k-points) to 2.0 min (192 atoms, 4 k-points) on 4 vCPUs, summing to 14 min.", "r²SCAN single point, 7 runs: from 3 s (256 atoms, 1 k-point) to 4 s (320 atoms, 4 k-points) on one H100 GPU, summing to 22 s.", "r²SCAN single point, 7 runs: from 15 s (256 atoms, 1 k-point) to 77 s (320 atoms, 4 k-points) on 16 vCPUs (AMD EPYC), summing to 4.6 min.", "r²SCAN DFPT permittivity and Born charges with their ground state (64 atoms, 16 k-points, further k-points of its own for the field's response): 49 s on 4 vCPUs (AMD EPYC 9R45).", "phono3py and FourPhonon, phonon Boltzmann transport with three-phonon scattering and randomly sampled four-phonon processes, after a fit of force constants to given forces (64 atoms, 45 three-phonon q-points): 9.7 min on 16 vCPUs (AMD EPYC).", "Together these used 4.8 vCPU-hours and 22 s of an H100."]}}